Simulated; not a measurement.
{"formula": "YAg3P2S8", "space_group": "C2/c", "property": "Bader charges", "method": {"name": "r²SCAN, with Bader's analysis of the density", "program": "our DFT code", "known_error": "In our tests on over 100 crystals, our DFT code's and VASP's mean charges of an element differed by 0.01 e in the median, and by about 0.3 e at most, in perchlorates, where our DFT code's match a calculation with all the electrons."}, "notes": ["Sites are numbered by element in the order of the structure's list, and are given only where an element's atoms differ by 0.05 e or more.", "A Bader charge is not an oxidation state: in a salt it's usually smaller, and in an alloy it also counts how the atoms share the space.", "Our own script averages the atoms' charges, and gives any maximum of the density on a bond between two like atoms of a non-metal or metalloid to those atoms.", "The remaining notes are on the crystal's structure and ground state.", "r²SCAN puts Cu's and Ag's filled d levels too high, so such a compound's gap is typically 0.6 to 1.1 eV too narrow, and can close."], "structure": {"cell": {"a": 17.012, "b": 9.281, "c": 9.454, "beta": 123.32}, "sites": [["Ag", "4e", 0, 0.0681, 0.25], ["Ag", "8f", 0.151, 0.1138, 0.7749], ["Y", "4e", 0, 0.4672, 0.25], ["P", "8f", 0.098, 0.2575, 0.0679], ["S", "8f", 0.0419, 0.3224, 0.5803], ["S", "8f", 0.1251, 0.0527, 0.0235], ["S", "8f", 0.1346, 0.2636, 0.3123], ["S", "8f", 0.1684, 0.4057, 0.0195]], "relaxed_in": "r²SCAN", "starting_structure": "a calculated one from the Materials Project"}, "values": {"mean_charges_e": {"Ag": 0.48, "Y": 2.04, "P": 1.55, "S": -0.82}, "charges_of_unlike_sites_e": {"Ag1": 0.43, "Ag2": 0.5, "S1": -0.88, "S2": -0.71, "S3": -0.85, "S4": -0.84}, "mean_basin_volumes_Å3": {"Ag": 20.3, "Y": 14.6, "P": 10.2, "S": 27.0}}, "ground_state": {"method": "r²SCAN", "program": "our DFT code", "energy_above_hull_meV_per_atom": 0, "magnetic_order": "none"}, "run_times": {"this_property": ["Our DFT code, r²SCAN single point with Bader charges (28 atoms, 72 k-points): 20 s on 16 vCPUs (AMD EPYC)."]}}